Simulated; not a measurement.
{"material": "amorphous Nb₂O₅", "defect": "Co in place of Nb", "method": "These results are calculated by density functional theory, in the hybrid HSE06 unless a key names another functional. The film is modelled by 6 periodic cells, with no surface, which were chosen from 8 for a low energy and a wide gap. First the learned potential PET-MAD-S 1.6 quenched them from the melt at about 60 K/ps, with springs to keep hot anions from pairing. r²SCAN then aged each by keeping whichever of over 100 local disturbances lowered it, and r²SCAN+rVV10 relaxed it to zero stress. Plain r²SCAN then relaxed its atoms once more. Each site is a random Nb atom of a cell. The film only relaxes about the defect, and isn't melted or annealed with it, so an impurity that was there during growth may be bonded otherwise. Our plane-wave PAW DFT code relaxed each charge at fixed volume and spin, first in r²SCAN (500 eV) from distorted starts and from the neighbouring charges' structures, and then in HSE06 (450 eV) from the best of those, at Γ. Spin–orbit coupling and zero-point motion are left out. Charged cells have Kumagai and Oba's correction, and vertical levels that of Gake et al., both in our own code, with the film's dielectric constants from perturbation theory in r²SCAN, at Γ in one to three of its cells.", "known_error": "In our tests, mostly on vacancies, H and main-group guests in oxides and nitrides, a site's thermodynamic level in HSE06 moved by 0.05 eV in VASP at the same structures (root mean square), by 0.2 in a cell four times as large, and by 0.2 with 60% more starts, which moved a mean of six sites by 0.1. Most hardly moved, and a few by 1 eV or more. Those starts moved HSE06's vertical levels by 0.4 eV, and formation energies in both HSE06 and r²SCAN by 0.2, apart from two sites in Si₃N₄. Where we compared them, HSE06's gaps of such cells lay from about 1.5 eV under measured ones (SiO₂ and AlN) to about 1 over (Nb₂O₅), so whether a level near an edge is in a real film's gap isn't settled.", "check_against_measurements": "In HSE06, eleven vertical levels in amorphous oxides were 0.9 eV from measured absorption, photoemission and detrapping energies (root mean square), which misses our bar of 0.6, though an absorption also has the attraction that these leave out. The error in a change was 1.2 eV, against 2.1 for predicting none. HSE06's thermodynamic levels in two silicate glasses failed against redox potentials in melts: under 80% of pairs were in order, and changes were worse than predicting none. A melt compensates each charge and these cells don't, and the errors follow the defect's charge, by about 1 eV for each unit.", "warnings": ["Some of these results are doubtful; see the notes after them."], "definitions": "A level is the Fermi level at which two relaxed charges are equal in energy, whatever barrier lies between them. A vertical level keeps the atoms of its first charge, and has no attraction between electron and hole. Each method's edges are its own highest filled and lowest empty levels of the same cell with nothing added. They can be tail states, and they and the film's own traps can lie on the miscoordinated atoms that a fast quench leaves. U is the level at which a charge gains an electron less that at which it loses one. It is given only at sites where every carrier is on or beside the defect, and the spin on the Co changes in both steps with no bond between anions made or broken, so its mean needn't be the difference of the mean levels. A carrier counts as spread if under about half of it lies in a sphere of 15 atoms' volume. So small a cell can't hold a shallow, hydrogen-like state. A state with no unpaired electron is spin-restricted. Each method has its own state of each charge, which is the lowest that it found, except that one with a spread carrier has to be 0.7 eV lower to count, and one with a carrier trapped elsewhere 0.5 eV. Charges that weren't tried can be lower, as the film itself can trap further carriers. A bond is any contact within 0.45 Å of the covalent radii's sum that no third atom bridges at over 80°. Formation energies have the Fermi level at the method's own valence edge, and exchange atoms with fcc Co and bcc Nb. They leave out what the glass itself gained, where undoing the defect shows a gain. If the Co held all the change, its formal valence would be the charge plus 5. An atom's spin or share is that in its Voronoi cell.", "charges_tried": ["0", "−1", "−2", "−3", "−4"], "site": "6 of 6", "place_angstrom": [5.4, 8.5, 6.5], "bonds_of_the_Nb_that_was_there_in_r2scan": "O at 1.79, O at 1.92, O at 1.93, O at 1.99, O at 2.09, O at 2.48 Å", "the_host_cells_atoms_by_number_of_bonds_in_r2scan": {"Nb": {"5": 9, "6": 20, "7": 1}, "O": {"2": 53, "3": 22}}, "structure_before_relaxing_made_from_the_r2scan_host": {"lattice_angstrom": [[11.808, 0.078, 0.172], [0.081, 12.061, 0.189], [0.17, 0.193, 11.564]], "positions_angstrom": {"Nb1": [1.4, 2.1, 8.36], "Nb2": [10.5, 6.53, 1.92], "Nb3": [9.65, 1.28, 10.69], "Nb4": [4.35, 5.59, 1.29], "Nb5": [10.53, -0.18, 7.41], "Nb6": [2.66, 8.62, 11.53], "Nb7": [7.25, 11.59, 5.54], "Nb8": [3.78, 3.42, 11.04], "Nb9": [8.13, 6.07, 8.19], "Nb10": [0.38, 10.86, 0.09], "Nb11": [7.42, 11.78, 2.17], "Nb12": [10.66, 3.67, 7.76], "Nb13": [3.9, 12.07, 6.89], "Nb14": [3.47, 6.8, 9.14], "Nb15": [1.7, 10.19, 8.16], "Nb16": [0.68, 6.82, 7.58], "Nb17": [5.21, 10.24, 10.02], "Nb18": [7.76, 9.81, 8.14], "Nb19": [9.31, 5.23, 4.68], "Nb20": [3.85, 11.84, 0.8], "Nb21": [2.68, 10.87, 4.25], "Nb22": [6.18, 6.66, 3.49], "Nb23": [10.26, 8.27, 10.38], "Nb24": [0.39, 8.08, 4.06], "Nb25": [10.78, 11.49, 3.69], "Nb26": [6.91, 3.83, 10.69], "Nb27": [8.99, 3.09, 1.9], "Nb28": [7.23, 8.33, 1.03], "Nb29": [9.76, 2.01, 5.07], "O30": [9.65, 0.31, 9.01], "O31": [8.76, 11.16, 7.08], "O32": [6.53, 8.37, 2.99], "O33": [4.56, 5.55, 3.13], "O34": [7.86, 4.0, 0.78], "O35": [9.3, 9.25, 8.92], "O36": [8.95, 4.15, 8.1], "O37": [3.13, 1.52, 7.48], "O38": [3.54, 11.09, 2.6], "O39": [8.52, 8.05, 11.17], "O40": [2.12, 8.45, 7.82], "O41": [8.92, 11.32, 3.78], "O42": [4.06, 8.52, 9.94], "O43": [11.63, 10.32, 7.73], "O44": [5.38, 2.93, 10.02], "O45": [1.07, 11.57, 3.88], "O46": [8.59, 12.14, 0.4], "O47": [10.52, 1.47, 3.41], "O48": [10.65, 0.1, 5.48], "O49": [1.2, 9.24, 1.0], "O50": [8.76, 3.35, 3.97], "O51": [7.39, 7.77, 7.79], "O52": [10.42, 3.85, 5.63], "O53": [1.55, 10.18, 10.07], "O54": [5.68, 9.51, 8.2], "O55": [1.85, -0.2, 0.31], "O56": [0.6, 7.28, 5.76], "O57": [7.88, 1.55, 2.22], "O58": [11.63, 7.89, 9.05], "O59": [11.06, 9.59, 4.28], "O60": [0.93, 3.16, 7.03], "O61": [9.0, 7.5, 2.02], "O62": [0.61, 0.41, 8.04], "O63": [2.15, 5.81, 8.1], "O64": [5.83, 7.07, 5.28], "O65": [11.31, 5.48, 7.65], "O66": [4.27, 9.58, 5.63], "O67": [11.33, 2.8, 9.3], "O68": [7.06, 9.7, 6.09], "O69": [6.43, 11.58, 3.91], "O70": [2.22, 11.02, 6.42], "O71": [6.16, 9.24, 11.4], "O72": [7.09, 10.8, 9.58], "O73": [10.04, 2.34, 0.6], "O74": [3.72, 12.33, 5.03], "O75": [10.76, 6.7, 0.09], "O76": [7.69, 5.64, 3.65], "O77": [3.58, 10.91, 8.48], "O78": [8.21, 2.59, 10.23], "O79": [10.92, 9.77, 11.18], "O80": [10.13, 4.73, 2.36], "O81": [9.44, 6.61, 9.2], "O82": [2.89, 4.44, 0.81], "O83": [3.63, 1.73, 0.57], "O84": [8.56, 5.84, 6.23], "O85": [6.29, 6.77, 12.87], "O86": [10.43, 6.61, 4.22], "O87": [5.85, 12.08, 6.72], "O88": [8.09, 1.23, 5.4], "O89": [7.86, 10.03, 1.57], "O90": [5.8, 11.97, 1.4], "O91": [12.19, 7.25, 2.57], "O92": [4.55, 7.18, 7.61], "O93": [3.89, 10.16, 11.7], "O94": [3.44, 7.24, 1.1], "O95": [5.35, 4.08, 0.52], "O96": [11.53, 12.59, 11.05], "O97": [1.99, 9.0, 4.07], "O98": [11.13, 11.21, 1.91], "O99": [4.16, 5.46, 10.14], "O100": [2.41, 2.93, 9.84], "O101": [6.97, 5.29, 9.54], "O102": [1.99, 7.28, 10.41], "O103": [4.86, 12.02, 10.57], "O104": [10.28, 1.85, 7.01], "Co105": [5.4, 8.5, 6.5]}}, "gap_in_hse06_ev": 4.32, "gap_in_r2scan_ev": 3.23, "levels": [{"charges": "0/−1", "above_valence_edge_in_hse06_ev": 2.21, "below_conduction_edge_in_hse06_ev": 2.11, "above_valence_edge_in_r2scan_ev": 0.84}, {"charges": "−1/−2", "above_valence_edge_in_hse06_ev": 1.18, "below_conduction_edge_in_hse06_ev": 3.13, "above_valence_edge_in_r2scan_ev": 1.03, "notes_on_hse06": ["Here the spin changes on the atoms beside the Co, and hardly on the Co itself."]}, {"charges": "−2/−3", "above_valence_edge_in_hse06_ev": 1.98, "below_conduction_edge_in_hse06_ev": 2.34, "above_valence_edge_in_r2scan_ev": 1.7}, {"charges": "−3/−4", "above_valence_edge_in_hse06_ev": 4.5, "below_conduction_edge_in_hse06_ev": -0.18, "above_valence_edge_in_r2scan_ev": 3.41, "notes_on_hse06": ["Here it lies above the conduction edge, so charge −4 is at best metastable.", "Here the spin changes on the atoms beside the Co, and hardly on the Co itself."]}, {"charges": "0/−2", "above_valence_edge_in_hse06_ev": 1.7, "below_conduction_edge_in_hse06_ev": 2.62, "above_valence_edge_in_r2scan_ev": 0.93}], "vertical_levels": [{"from_charge": "0", "to_charge": "−1", "above_valence_edge_in_hse06_ev": 3.33, "below_conduction_edge_in_hse06_ev": 0.99}, {"from_charge": "−1", "to_charge": "0", "above_valence_edge_in_hse06_ev": 0.16, "below_conduction_edge_in_hse06_ev": 4.16}, {"from_charge": "−1", "to_charge": "−2", "above_valence_edge_in_hse06_ev": 2.49, "below_conduction_edge_in_hse06_ev": 1.83}, {"from_charge": "−2", "to_charge": "−3", "above_valence_edge_in_hse06_ev": 3.26, "below_conduction_edge_in_hse06_ev": 1.05}, {"from_charge": "−3", "to_charge": "−2", "above_valence_edge_in_hse06_ev": 0.94, "below_conduction_edge_in_hse06_ev": 3.38}, {"from_charge": "−4", "to_charge": "−3", "above_valence_edge_in_hse06_ev": 3.48, "below_conduction_edge_in_hse06_ev": 0.84}], "states_in_hse06": [{"charge": "0", "unpaired_electrons": 4, "carriers": "on or beside the defect", "lowest_of_the_charges_tried_at_fermi_levels": "below 1.70 eV", "formation_energy_in_r2scan_ev": 8.16, "bonds_of_the_added_Co": "O at 1.81, O at 1.95, O at 1.98, O at 1.98, O at 2.10 Å", "new_bonds_between_anions": ["O54–O66 at 1.38 Å"], "atoms_with_most_spin": [{"atom": "Co105", "spin": 3.06}, {"atom": "O54", "spin": 0.42, "from_the_added_atom_angstrom": 1.8, "bonds": "O at 1.38, Co at 1.81 Å"}, {"atom": "O32", "spin": 0.13, "from_the_added_atom_angstrom": 2.0, "bonds": "Nb at 1.91, Co at 1.98, Nb at 2.26 Å"}, {"atom": "O64", "spin": 0.11, "from_the_added_atom_angstrom": 1.9, "bonds": "Nb at 1.78, Co at 1.95 Å"}], "other_minima": [{"uncorrected_energy_over_this_in_hse06_ev": 1.04, "unpaired_electrons": 2}, {"uncorrected_energy_over_this_in_hse06_ev": 1.06, "unpaired_electrons": 4, "carriers": "some trapped elsewhere in the film"}, {"uncorrected_energy_over_this_in_hse06_ev": 1.2, "unpaired_electrons": 2, "carriers": "some trapped elsewhere in the film"}, {"uncorrected_energy_over_this_in_hse06_ev": 1.43, "unpaired_electrons": 4}], "unpaired_electrons_tried_in_either_method": [0, 2, 4], "starts": {"HSE06": 7, "r²SCAN": 36}, "largest_force_ev_per_angstrom": 0.037, "relaxed_positions_of_atoms_that_moved_over_0.15_angstrom": {"Nb1": [2.18, 2.1, 8.23], "Nb2": [10.45, 6.7, 2.05], "Nb4": [4.17, 5.59, 1.01], "Nb5": [10.3, -0.08, 7.45], "Nb6": [2.39, 8.52, 11.12], "Nb7": [7.51, 11.75, 5.2], "Nb8": [3.78, 3.15, 11.29], "Nb9": [7.75, 6.03, 8.07], "Nb10": [0.22, 10.67, 0.04], "Nb11": [7.33, 11.99, 1.94], "Nb12": [10.81, 3.72, 8.01], "Nb13": [4.3, 12.02, 6.66], "Nb14": [4.11, 6.69, 8.94], "Nb15": [1.88, 10.5, 8.06], "Nb16": [1.01, 6.84, 7.95], "Nb17": [5.18, 10.1, 10.11], "Nb18": [7.9, 9.58, 7.61], "Nb19": [9.1, 5.04, 4.77], "Nb20": [3.68, 11.55, 0.83], "Nb22": [6.03, 6.17, 3.44], "Nb23": [10.07, 8.3, 10.29], "Nb24": [0.48, 8.14, 4.46], "Nb26": [6.83, 3.65, 10.72], "Nb27": [8.88, 3.28, 1.79], "Nb28": [7.22, 8.32, 1.3], "Nb29": [10.09, 2.01, 5.11], "O30": [9.53, 0.35, 9.1], "O31": [8.8, 11.22, 6.93], "O32": [6.53, 8.02, 3.43], "O33": [4.37, 5.4, 2.86], "O34": [7.79, 4.19, 0.61], "O35": [9.28, 9.41, 8.73], "O36": [9.26, 4.64, 8.17], "O37": [3.7, 1.64, 7.21], "O38": [3.68, 10.88, 2.6], "O39": [8.44, 8.31, 11.37], "O40": [1.86, 8.76, 7.66], "O41": [9.02, 11.42, 3.84], "O42": [4.15, 8.5, 9.62], "O43": [11.73, 10.83, 7.99], "O44": [5.27, 2.68, 10.19], "O47": [10.83, 1.33, 3.44], "O48": [10.81, 0.17, 5.53], "O49": [0.92, 8.82, 0.69], "O50": [9.31, 3.31, 3.77], "O51": [7.59, 7.84, 6.96], "O52": [10.38, 3.88, 5.83], "O54": [4.7, 8.93, 5.99], "O55": [1.75, -0.51, 0.43], "O56": [0.49, 7.18, 6.09], "O57": [7.76, 1.81, 2.1], "O58": [11.42, 7.76, 9.1], "O59": [11.15, 9.64, 4.62], "O60": [0.95, 2.95, 7.26], "O61": [8.83, 7.56, 2.16], "O62": [1.53, 0.49, 8.59], "O63": [2.83, 6.1, 7.71], "O64": [5.63, 6.41, 5.16], "O65": [11.95, 5.31, 8.25], "O66": [4.51, 10.18, 5.44], "O67": [10.74, 2.8, 9.57], "O68": [7.32, 9.9, 5.61], "O69": [6.49, 12.01, 3.76], "O70": [2.26, 11.21, 6.32], "O71": [6.22, 9.44, 11.4], "O72": [6.48, 10.06, 8.67], "O74": [3.81, 12.42, 4.87], "O75": [10.64, 7.05, 0.22], "O76": [7.57, 5.09, 3.49], "O77": [3.87, 10.91, 8.22], "O78": [8.05, 2.35, 10.34], "O79": [10.78, 9.87, 10.93], "O80": [10.15, 4.93, 2.0], "O81": [8.74, 6.97, 9.18], "O82": [2.78, 4.33, 0.8], "O83": [3.38, 1.46, 0.71], "O84": [8.04, 5.42, 6.2], "O85": [6.14, 6.95, 12.89], "O86": [10.03, 6.48, 4.32], "O87": [6.14, 12.22, 6.53], "O88": [8.38, 1.41, 5.33], "O89": [7.47, 10.06, 1.91], "O90": [5.74, 12.11, 1.21], "O91": [12.04, 7.31, 3.01], "O92": [5.76, 6.56, 8.16], "O93": [3.72, 9.91, 11.65], "O94": [3.18, 7.13, 0.73], "O95": [5.24, 3.94, 0.57], "O97": [2.09, 9.01, 4.37], "O98": [11.18, 10.9, 1.96], "O99": [4.34, 5.62, 10.38], "O100": [2.57, 3.04, 9.84], "O101": [6.98, 4.81, 9.36], "O102": [1.99, 7.2, 9.81], "O103": [4.76, 11.83, 10.62], "O104": [10.4, 1.86, 7.14], "Co105": [6.26, 8.25, 5.38]}}, {"charge": "−1", "unpaired_electrons": 5, "carriers": "on or beside the defect", "formation_energy_in_r2scan_ev": 9.0, "correction_included_in_hse06_ev": 0.12, "bonds_of_the_added_Co": "O at 1.72, O at 1.74, O at 1.78, O at 1.93 Å", "atoms_with_most_spin": [{"atom": "Co105", "spin": 3.27}, {"atom": "O54", "spin": 0.56, "from_the_added_atom_angstrom": 1.7, "bonds": "Co at 1.72, Nb at 2.02 Å"}, {"atom": "O66", "spin": 0.55, "from_the_added_atom_angstrom": 1.7, "bonds": "Co at 1.74, Nb at 2.19, Nb at 2.36 Å"}, {"atom": "O64", "spin": 0.28, "from_the_added_atom_angstrom": 1.8, "bonds": "Co at 1.78, Nb at 1.87 Å"}], "other_minima": [{"uncorrected_energy_over_this_in_hse06_ev": 0.23, "unpaired_electrons": 3}, {"uncorrected_energy_over_this_in_hse06_ev": 0.5, "unpaired_electrons": 1}, {"uncorrected_energy_over_this_in_hse06_ev": 1.76, "unpaired_electrons": 5, "carriers": "some trapped elsewhere in the film"}], "unpaired_electrons_tried_in_either_method": [1, 3, 5], "starts": {"HSE06": 6, "r²SCAN": 31}, "largest_force_ev_per_angstrom": 0.027, "relaxed_positions_of_atoms_that_moved_over_0.15_angstrom": {"Nb1": [1.54, 2.09, 8.29], "Nb2": [10.45, 6.61, 2.1], "Nb4": [4.37, 5.61, 0.83], "Nb6": [2.51, 8.42, 11.16], "Nb7": [7.38, 11.63, 5.45], "Nb8": [3.89, 3.09, 11.11], "Nb9": [7.99, 5.96, 8.18], "Nb10": [0.15, 10.57, 0.11], "Nb12": [10.92, 3.81, 7.77], "Nb13": [4.03, 12.11, 6.7], "Nb14": [4.49, 6.82, 8.68], "Nb15": [1.67, 10.39, 8.09], "Nb16": [1.07, 6.95, 7.97], "Nb17": [4.93, 10.31, 9.91], "Nb18": [7.95, 9.63, 7.92], "Nb19": [9.07, 5.2, 4.69], "Nb20": [3.61, 11.59, 0.87], "Nb22": [5.92, 6.66, 3.3], "Nb23": [10.17, 8.04, 10.37], "Nb24": [0.38, 8.12, 4.42], "Nb26": [7.01, 3.67, 10.81], "Nb27": [9.06, 2.99, 1.98], "Nb28": [7.1, 8.43, 0.95], "O31": [8.89, 11.08, 6.97], "O32": [6.3, 8.39, 2.8], "O33": [4.44, 5.59, 2.74], "O34": [7.88, 3.85, 0.92], "O35": [9.23, 9.41, 9.14], "O36": [9.25, 4.34, 8.2], "O38": [3.57, 10.96, 2.67], "O40": [2.02, 8.71, 7.62], "O41": [8.95, 11.32, 3.96], "O42": [4.06, 8.53, 9.75], "O48": [10.75, 0.23, 5.49], "O49": [1.12, 8.98, 0.77], "O51": [7.78, 7.82, 7.59], "O54": [5.05, 8.36, 7.49], "O55": [1.75, -0.42, 0.46], "O56": [0.59, 7.22, 6.05], "O58": [11.51, 7.95, 8.95], "O59": [11.07, 9.66, 4.56], "O60": [1.1, 3.13, 6.93], "O63": [2.95, 6.16, 7.91], "O64": [5.26, 7.29, 4.94], "O65": [11.9, 5.43, 8.09], "O66": [4.32, 10.13, 5.43], "O67": [11.55, 2.82, 9.23], "O68": [7.03, 9.78, 5.96], "O70": [2.23, 11.17, 6.37], "O71": [6.19, 9.42, 11.31], "O72": [6.53, 10.36, 8.88], "O74": [3.62, 12.55, 4.93], "O75": [10.77, 6.78, 0.23], "O76": [7.43, 5.68, 3.73], "O77": [3.76, 10.88, 8.34], "O82": [2.92, 4.37, 0.4], "O83": [3.56, 1.51, 0.7], "O84": [8.27, 5.57, 6.29], "O85": [6.25, 6.81, 12.7], "O86": [10.17, 6.59, 4.39], "O87": [5.94, 12.22, 6.56], "O88": [8.22, 1.28, 5.51], "O91": [12.07, 7.34, 2.94], "O92": [6.0, 5.97, 8.0], "O93": [3.77, 10.01, 11.62], "O94": [3.18, 7.1, 0.81], "O95": [5.33, 3.88, 0.55], "O97": [1.94, 9.08, 4.33], "O98": [11.09, 11.04, 1.99], "O99": [4.7, 6.08, 10.37], "O100": [2.57, 2.77, 9.77], "O101": [7.37, 5.14, 9.89], "O102": [1.77, 7.26, 9.96], "O103": [4.71, 11.98, 10.61], "O104": [10.43, 1.94, 7.05], "Co105": [5.36, 8.81, 5.86]}}, {"charge": "−2", "unpaired_electrons": 4, "carriers": "on or beside the defect", "lowest_of_the_charges_tried_at_fermi_levels": "above 1.70 eV and below 1.98 eV", "formation_energy_in_r2scan_ev": 10.02, "correction_included_in_hse06_ev": 0.15, "bonds_of_the_added_Co": "O at 1.76, O at 1.79, O at 1.94, O at 1.96 Å", "atoms_with_most_spin": [{"atom": "Co105", "spin": 3.13}, {"atom": "O66", "spin": 0.29, "from_the_added_atom_angstrom": 1.8, "bonds": "Co at 1.76, Nb at 2.12, Nb at 2.19 Å"}, {"atom": "O64", "spin": 0.21, "from_the_added_atom_angstrom": 1.8, "bonds": "Co at 1.79, Nb at 1.86 Å"}, {"atom": "O54", "spin": 0.13, "from_the_added_atom_angstrom": 1.9, "bonds": "Co at 1.94, Nb at 1.99, Nb at 2.19 Å"}], "other_minima": [{"uncorrected_energy_over_this_in_hse06_ev": 0.48, "unpaired_electrons": 2}, {"uncorrected_energy_over_this_in_hse06_ev": 0.81, "unpaired_electrons": 0}], "unpaired_electrons_tried_in_either_method": [0, 2, 4], "starts": {"HSE06": 4, "r²SCAN": 37}, "largest_force_ev_per_angstrom": 0.028, "relaxed_positions_of_atoms_that_moved_over_0.15_angstrom": {"Nb1": [2.18, 2.11, 8.2], "Nb2": [10.37, 6.67, 2.07], "Nb3": [9.84, 1.39, 10.73], "Nb4": [4.26, 5.57, 1.16], "Nb5": [10.24, -0.08, 7.41], "Nb6": [2.51, 8.48, 11.09], "Nb7": [7.54, 11.51, 5.15], "Nb8": [3.89, 3.25, 11.2], "Nb9": [7.87, 6.01, 8.13], "Nb10": [0.16, 10.51, -0.02], "Nb11": [7.34, 11.84, 1.84], "Nb12": [10.83, 3.7, 7.98], "Nb13": [4.21, 12.02, 6.55], "Nb14": [4.18, 6.55, 8.96], "Nb15": [1.83, 10.51, 8.04], "Nb16": [1.05, 6.87, 7.94], "Nb17": [5.19, 10.15, 9.74], "Nb18": [7.7, 9.62, 7.87], "Nb19": [9.05, 5.18, 4.76], "Nb20": [3.67, 11.55, 0.64], "Nb22": [5.92, 6.71, 3.53], "Nb23": [10.05, 8.07, 10.23], "Nb24": [0.38, 8.16, 4.44], "Nb25": [10.97, 11.56, 3.72], "Nb26": [6.98, 3.76, 10.88], "Nb28": [7.07, 8.32, 1.0], "O31": [8.81, 11.02, 6.97], "O32": [6.29, 8.38, 2.93], "O33": [4.33, 5.69, 3.03], "O34": [7.88, 4.02, 0.94], "O35": [9.12, 9.31, 9.05], "O36": [9.18, 4.43, 8.17], "O37": [3.69, 1.64, 7.17], "O38": [3.6, 10.88, 2.51], "O39": [8.43, 7.93, 11.31], "O40": [1.94, 8.78, 7.61], "O41": [9.07, 11.27, 3.95], "O42": [4.2, 8.35, 9.63], "O43": [11.68, 10.84, 7.98], "O44": [5.46, 2.86, 10.16], "O48": [10.79, 0.27, 5.52], "O49": [1.1, 8.86, 0.73], "O51": [7.87, 7.78, 7.45], "O52": [10.34, 3.92, 5.74], "O54": [5.76, 9.2, 7.86], "O55": [1.8, -0.51, 0.32], "O56": [0.55, 7.22, 6.08], "O59": [11.15, 9.72, 4.63], "O60": [0.95, 2.95, 7.19], "O61": [8.86, 7.58, 2.18], "O62": [1.54, 0.5, 8.61], "O63": [2.87, 6.09, 7.7], "O64": [5.41, 7.24, 5.24], "O65": [11.89, 5.36, 8.19], "O66": [4.27, 10.12, 5.47], "O67": [10.92, 2.82, 9.54], "O68": [7.15, 9.74, 5.78], "O69": [6.53, 11.68, 3.68], "O70": [2.2, 11.28, 6.34], "O72": [6.91, 10.73, 9.26], "O74": [3.72, 12.48, 4.79], "O75": [10.67, 6.82, 0.26], "O76": [7.41, 5.66, 3.74], "O77": [3.83, 10.9, 8.22], "O79": [10.76, 9.72, 11.13], "O80": [9.99, 4.87, 2.5], "O81": [9.24, 6.68, 9.2], "O82": [2.88, 4.26, 0.9], "O83": [3.51, 1.48, 0.5], "O84": [8.03, 5.43, 6.28], "O86": [10.08, 6.61, 4.57], "O87": [6.03, 12.07, 6.42], "O88": [8.24, 1.21, 5.45], "O90": [5.75, 12.0, 1.12], "O91": [11.96, 7.37, 2.97], "O92": [5.81, 6.28, 8.15], "O93": [3.81, 9.9, 11.46], "O94": [3.24, 7.07, 0.7], "O95": [5.32, 3.94, 0.69], "O96": [11.54, 12.43, 11.1], "O97": [1.99, 9.04, 4.28], "O98": [11.2, 11.0, 1.99], "O99": [4.29, 5.45, 10.39], "O100": [2.66, 3.09, 9.74], "O101": [7.22, 5.18, 9.83], "O102": [2.02, 7.15, 9.81], "O103": [4.72, 11.83, 10.43], "Co105": [5.41, 8.87, 5.98]}}, {"charge": "−3", "unpaired_electrons": 3, "carriers": "on or beside the defect", "lowest_of_the_charges_tried_at_fermi_levels": "above 1.98 eV", "formation_energy_in_r2scan_ev": 11.73, "correction_included_in_hse06_ev": 0.28, "bonds_of_the_added_Co": "O at 1.90, O at 1.94, O at 1.98, O at 2.01 Å", "atoms_with_most_spin": [{"atom": "Co105", "spin": 2.73}], "other_minima": [{"uncorrected_energy_over_this_in_hse06_ev": 0.22, "unpaired_electrons": 3}], "unpaired_electrons_tried_in_either_method": [1, 3], "starts": {"HSE06": 2, "r²SCAN": 22}, "largest_force_ev_per_angstrom": 0.025, "relaxed_positions_of_atoms_that_moved_over_0.15_angstrom": {"Nb1": [2.16, 2.1, 8.14], "Nb2": [10.3, 6.64, 2.1], "Nb3": [9.81, 1.38, 10.71], "Nb4": [4.23, 5.6, 1.09], "Nb5": [10.27, -0.08, 7.41], "Nb6": [2.48, 8.53, 11.06], "Nb7": [7.61, 11.46, 5.12], "Nb8": [3.84, 3.27, 11.17], "Nb9": [7.84, 6.05, 8.2], "Nb10": [0.16, 10.55, -0.02], "Nb11": [7.34, 11.84, 1.83], "Nb12": [10.8, 3.73, 7.98], "Nb13": [4.26, 11.99, 6.53], "Nb14": [4.12, 6.58, 8.96], "Nb15": [1.84, 10.54, 7.99], "Nb16": [1.03, 6.91, 7.93], "Nb17": [5.23, 10.14, 9.76], "Nb18": [7.71, 9.67, 7.91], "Nb19": [8.85, 5.12, 4.84], "Nb20": [3.68, 11.57, 0.6], "Nb21": [2.93, 10.94, 4.16], "Nb22": [5.79, 6.66, 3.58], "Nb23": [10.06, 8.11, 10.27], "Nb24": [0.48, 8.22, 4.43], "Nb25": [11.09, 11.6, 3.72], "Nb26": [6.93, 3.74, 10.87], "Nb28": [7.04, 8.29, 1.03], "O30": [9.56, 0.42, 9.05], "O32": [6.2, 8.31, 2.92], "O33": [4.23, 5.67, 2.96], "O34": [7.82, 3.98, 0.94], "O35": [9.14, 9.34, 9.04], "O36": [9.17, 4.49, 8.21], "O37": [3.67, 1.63, 7.13], "O38": [3.68, 10.92, 2.48], "O39": [8.42, 8.01, 11.3], "O40": [1.93, 8.8, 7.59], "O41": [9.12, 11.26, 4.0], "O42": [4.16, 8.37, 9.62], "O43": [11.67, 10.81, 8.0], "O48": [10.83, 0.29, 5.54], "O49": [1.08, 8.88, 0.73], "O51": [7.84, 7.8, 7.49], "O52": [10.23, 3.92, 5.79], "O54": [5.79, 9.24, 7.98], "O55": [1.8, -0.5, 0.32], "O56": [0.54, 7.25, 6.04], "O59": [11.21, 9.76, 4.65], "O60": [0.92, 2.97, 7.16], "O61": [8.72, 7.45, 2.15], "O62": [1.5, 0.51, 8.57], "O63": [2.85, 6.1, 7.67], "O64": [5.27, 7.14, 5.22], "O65": [11.88, 5.39, 8.17], "O66": [4.25, 10.21, 5.42], "O67": [10.89, 2.83, 9.53], "O68": [7.21, 9.76, 5.81], "O69": [6.55, 11.65, 3.67], "O70": [2.14, 11.3, 6.32], "O72": [6.95, 10.8, 9.3], "O74": [3.68, 12.57, 4.78], "O75": [10.66, 6.91, 0.3], "O76": [7.26, 5.53, 3.77], "O77": [3.83, 10.93, 8.19], "O79": [10.76, 9.77, 11.12], "O81": [9.23, 6.71, 9.26], "O82": [2.83, 4.25, 0.83], "O83": [3.48, 1.49, 0.47], "O84": [7.87, 5.41, 6.37], "O85": [6.09, 6.75, 12.71], "O86": [9.88, 6.49, 4.44], "O87": [6.06, 12.09, 6.42], "O88": [8.25, 1.25, 5.42], "O89": [7.68, 10.0, 1.61], "O90": [5.76, 12.05, 1.09], "O91": [11.88, 7.37, 3.03], "O92": [5.77, 6.33, 8.18], "O93": [3.8, 9.91, 11.47], "O94": [3.18, 7.08, 0.67], "O95": [5.27, 3.91, 0.66], "O97": [2.08, 9.05, 4.2], "O98": [11.2, 11.03, 1.99], "O99": [4.25, 5.45, 10.38], "O100": [2.63, 3.09, 9.69], "O101": [7.19, 5.21, 9.87], "O102": [2.01, 7.16, 9.79], "O103": [4.71, 11.85, 10.41], "Co105": [5.45, 8.83, 6.08]}}, {"charge": "−4", "unpaired_electrons": 2, "carriers": "on or beside the defect", "formation_energy_in_r2scan_ev": 15.14, "correction_included_in_hse06_ev": 0.39, "bonds_of_the_added_Co": "O at 1.92, O at 2.03, O at 2.05, O at 2.09, O at 2.26 Å", "atoms_with_most_spin": [{"atom": "Co105", "spin": 2.65}, {"atom": "Nb18", "spin": -0.51, "from_the_added_atom_angstrom": 2.8, "bonds": "O at 1.90, O at 1.93, O at 1.98, O at 2.03, O at 2.13, O at 2.17 Å"}], "other_minima": [{"uncorrected_energy_over_this_in_hse06_ev": -0.42, "unpaired_electrons": 4, "carriers": "some trapped elsewhere in the film"}, {"uncorrected_energy_over_this_in_hse06_ev": -0.42, "unpaired_electrons": 2, "carriers": "some trapped elsewhere in the film"}, {"uncorrected_energy_over_this_in_hse06_ev": 0.32, "unpaired_electrons": 2}], "unpaired_electrons_tried_in_either_method": [0, 2, 4], "starts": {"HSE06": 5, "r²SCAN": 21}, "largest_force_ev_per_angstrom": 0.034, "relaxed_positions_of_atoms_that_moved_over_0.15_angstrom": {"Nb1": [1.95, 1.85, 8.09], "Nb2": [10.34, 6.64, 1.97], "Nb3": [9.8, 1.36, 10.7], "Nb4": [4.28, 5.54, 1.04], "Nb6": [2.47, 8.49, 11.07], "Nb7": [7.55, 11.61, 5.31], "Nb8": [3.77, 3.17, 11.12], "Nb9": [7.75, 6.12, 8.24], "Nb10": [0.17, 10.59, 0.06], "Nb11": [7.39, 11.82, 1.92], "Nb12": [10.69, 3.75, 8.01], "Nb13": [4.32, 11.49, 6.71], "Nb14": [4.02, 6.51, 8.95], "Nb15": [1.66, 10.35, 8.01], "Nb16": [0.98, 6.84, 7.9], "Nb17": [5.16, 10.18, 9.79], "Nb18": [7.72, 9.9, 7.91], "Nb19": [8.91, 5.19, 4.84], "Nb20": [3.71, 11.55, 0.71], "Nb21": [2.91, 10.89, 4.23], "Nb22": [5.77, 6.61, 3.58], "Nb23": [10.03, 8.3, 10.2], "Nb24": [0.44, 8.16, 4.41], "Nb25": [11.03, 11.59, 3.78], "Nb26": [6.89, 3.7, 10.85], "Nb28": [7.05, 8.3, 1.01], "Nb29": [9.94, 2.11, 5.17], "O31": [8.92, 11.28, 7.03], "O32": [6.17, 8.23, 2.87], "O33": [4.24, 5.61, 2.92], "O36": [9.03, 4.4, 8.22], "O37": [3.4, 1.27, 7.16], "O38": [3.69, 10.85, 2.49], "O40": [1.98, 8.63, 7.61], "O41": [9.18, 11.35, 4.03], "O42": [4.26, 8.32, 9.54], "O47": [10.68, 1.51, 3.47], "O48": [10.92, 0.32, 5.56], "O49": [1.1, 8.85, 0.73], "O50": [8.93, 3.42, 3.91], "O51": [7.34, 7.97, 7.67], "O52": [10.24, 3.99, 5.84], "O53": [1.43, 10.05, 10.0], "O54": [5.56, 10.03, 7.77], "O55": [1.82, -0.52, 0.35], "O56": [0.48, 7.18, 6.05], "O59": [11.2, 9.71, 4.63], "O60": [0.99, 3.03, 7.17], "O61": [8.72, 7.41, 2.07], "O62": [0.78, 0.39, 8.14], "O63": [2.74, 5.96, 7.69], "O64": [5.32, 7.1, 5.22], "O65": [11.77, 5.36, 8.2], "O66": [4.33, 10.02, 5.51], "O67": [10.85, 2.84, 9.57], "O68": [7.33, 9.82, 5.82], "O69": [6.63, 11.65, 3.73], "O72": [7.03, 10.56, 9.55], "O75": [10.67, 6.93, 0.21], "O76": [7.28, 5.52, 3.8], "O78": [8.17, 2.47, 10.35], "O79": [10.73, 9.82, 11.19], "O80": [10.14, 4.81, 2.12], "O81": [9.15, 6.78, 9.1], "O82": [2.81, 4.17, 0.76], "O83": [3.52, 1.44, 0.55], "O84": [8.01, 5.69, 6.37], "O85": [6.09, 6.66, 12.63], "O86": [9.95, 6.52, 4.38], "O87": [6.06, 12.21, 6.4], "O88": [8.32, 1.38, 5.4], "O89": [7.72, 9.98, 1.63], "O90": [5.81, 12.04, 1.2], "O91": [11.9, 7.36, 2.96], "O92": [5.61, 6.22, 8.11], "O93": [3.73, 9.93, 11.37], "O94": [3.21, 7.03, 0.62], "O95": [5.25, 3.83, 0.65], "O96": [11.59, 12.49, 11.16], "O97": [2.05, 8.94, 4.24], "O98": [11.24, 11.02, 2.02], "O99": [4.2, 5.35, 10.35], "O100": [2.56, 2.71, 9.71], "O101": [7.12, 5.2, 9.87], "O102": [2.02, 7.14, 9.79], "O103": [4.85, 11.85, 10.53], "O104": [10.36, 1.95, 7.14], "Co105": [5.83, 8.57, 6.36]}}], "notes_on_the_results": {"warnings": ["A later check found that this learned potential's quench tends to leave Nb₂O₅ too open. We haven't tested how that affects the defects."]}}